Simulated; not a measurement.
{"formula": "C24H22Mn3N28", "space_group": "C2", "property": "orbital make-up of the electronic states", "method": {"name": "r²SCAN+rVV10, with Löwdin's projections of the states", "program": "our DFT code", "known_error": "In our tests on 61 crystals, our DFT code and VASP agreed within 0.05 eV on a centre and 1 point on a share nine times in ten, but another choice of orbitals often changes a share by 10 to 60% of itself, and typically moves a centre by 0.1 eV, or by 0.3 for an early metal's d and 0.7 for a metal's p."}, "notes": ["Our DFT code projects the states on free atoms' orbitals, made orthogonal by Löwdin's method, and our own script averages over energy, so counts and shares are approximate.", "A shell's centre is the mean energy of the middle 80% of its filled states, over all its element's atoms, and its marks are the means around their 10% and 90% points. Its count includes its share of the bonds, so a formally empty shell has one too.", "Energies are from the valence-band top, and states are counted down to −12 eV. A shell may have gaps between its marks, so its centre is a mean and needn't be a level. Weight in a distant band can pull a mark far out, and the centre too.", "The shares of the highest filled and the lowest empty state are means over any states that are degenerate with them. Those within 0.3 eV can differ, since a flatter band nearby can outweigh that state.", "The rest of the states lies in shells that aren't named, such as most elements' outer s, or in no orbital, as between the atoms. Most metals' empty p shells aren't projected on, so their neighbours' counts and shares take in part of that weight.", "The remaining notes are on the crystal's structure and ground state.", "r²SCAN makes azides too stable beside N₂. So an azide can seem stable though the real one would release energy by giving off N₂.", "Without a U, the gap in r²SCAN+rVV10 of a compound with moments on an open d shell can be several times too narrow.", "r²SCAN+rVV10 can choose the wrong magnetic order, or give one to a crystal that really has none."], "caution": "Some of these results are doubtful; see the notes after them.", "structure": {"cell": {"a": 16.784, "b": 10.728, "c": 12.361, "beta": 129.66}, "sites": [["Mn", "2a", 0, -0.0005, 0], ["Mn", "4c", 0.114, 0.5325, 0.0301], ["C", "4c", 0.0542, 0.0518, 0.2934], ["C", "4c", 0.0989, 0.0327, 0.4331], ["C", "4c", 0.1213, 0.4892, 0.7798], ["C", "4c", 0.1207, 0.5186, 0.6699], ["C", "4c", 0.1349, 0.8783, 0.2927], ["C", "4c", 0.1262, 0.6429, 0.6445], ["C", "4c", 0.1337, 0.696, 0.8389], ["C", "4c", 0.132, 0.7335, 0.7296], ["C", "4c", 0.1389, 0.7862, 0.9335], ["C", "4c", 0.1518, 0.7984, 0.2148], ["C", "4c", 0.1644, 0.9312, 0.5036], ["C", "4c", 0.1825, 0.8526, 0.4325], ["N", "4c", 0.0561, 0.5277, 0.1436], ["N", "4c", 0.0709, 0.9767, 0.2238], ["N", "4c", 0.0923, 0.5386, 0.2639], ["N", "4c", 0.1135, 0.1253, 0.0414], ["N", "4c", 0.114, 0.8288, 0.0891], ["N", "4c", 0.1186, 0.232, 0.0236], ["N", "4c", 0.1251, 0.5503, 0.3785], ["N", "4c", 0.1219, 0.7408, 0.0164], ["N", "4c", 0.114, 0.211, 0.697], ["N", "4c", 0.1269, 0.3363, 0.0062], ["N", "4c", 0.1288, 0.5754, 0.8637], ["N", "4c", 0.16, 0.9047, 0.9314], ["N", "4c", 0.1676, 0.1247, 0.7451], ["N", "4c", 0.2226, 0.0348, 0.7926], ["H", "4c", 0.0019, 0.1294, 0.2349], ["H", "4c", 0.0815, 0.097, 0.4831], ["H", "4c", 0.1164, 0.3933, 0.8024], ["H", "4c", 0.115, 0.4448, 0.6056], ["H", "4c", 0.1247, 0.6682, 0.5584], ["H", "4c", 0.1354, 0.8314, 0.7116], ["H", "4c", 0.1637, 0.9673, 0.9959], ["H", "4c", 0.1815, 0.936, 0.8751], ["H", "4c", 0.196, 0.7131, 0.264], ["H", "4c", 0.2017, 0.9159, 0.6133], ["H", "4c", 0.2329, 0.7722, 0.483]], "relaxed_in": "r²SCAN+rVV10", "starting_structure": "a measured one from the Crystallography Open Database"}, "values": {"filled_shells": {"Mn 3d": {"electrons_per_atom": 5.2, "centre_eV": -2.29, "lower_mark_eV": -5.2, "upper_mark_eV": -0.4}, "C 2p": {"electrons_per_atom": 2.5, "centre_eV": -6.36, "lower_mark_eV": -9.8, "upper_mark_eV": -3.1}, "N 2p": {"electrons_per_atom": 3.3, "centre_eV": -5.75, "lower_mark_eV": -9.2, "upper_mark_eV": -1.7}, "H 1s": {"electrons_per_atom": 0.6, "centre_eV": -7.56, "lower_mark_eV": -10.6, "upper_mark_eV": -4.8}}, "shares_within_0.3_eV_of_the_valence_band_top_percent": {"Mn 3d": 47, "N 2p": 45, "C 2p": 2, "the rest": 6}, "shares_within_0.3_eV_of_the_conduction_band_bottom_percent": {"C 2p": 58, "N 2p": 35, "Mn 3d": 3, "the rest": 4}, "shares_of_the_highest_filled_state_percent": {"N 2p": 53, "Mn 3d": 41, "C 2p": 1, "the rest": 4}, "shares_of_the_lowest_empty_state_percent": {"C 2p": 57, "N 2p": 33, "Mn 3d": 6, "the rest": 4}, "other_spins_edge_below_the_valence_band_top_eV": 0.41, "other_spins_edge_above_the_conduction_band_bottom_eV": 0.04, "top_and_bottom_have_opposite_spins": false}, "ground_state": {"method": "r²SCAN+rVV10", "program": "our DFT code", "energy_above_hull_meV_per_atom": 297, "magnetic_order": "ferrimagnetic", "kind_of_order_is_decided_in_this_method": false}, "notes_on_the_results": {"notes": ["What a shell has below the lowest energy that is counted, as in the 2s bands of N, O and F, is left out, so its count can be short. That limit may run through a band here, so the marks and centres of H 1s may depend on it.", "The remaining notes are on the crystal's structure and ground state.", "Its volume ends 6% smaller than in the measured structure from which it began. The calculation leaves out thermal and zero-point expansion.", "The magnetic order is undecided, since the lowest states are too close to rank with confidence."]}, "run_times": {"this_property": ["Our DFT code, r²SCAN+rVV10 single point with density of states (77 atoms, 4×4×4 k-mesh, 7×7×7 k-mesh for the density of states, spin-polarised): 17 min on 16 vCPUs (AMD EPYC)."]}}